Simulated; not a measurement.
{"material": "amorphous SiO₂/largely crystalline HfO₂ with an oxide layer of Li, at 3.6×10¹⁴ cations/cm²", "family": "thinner and thicker dipole layers between amorphous silica and largely crystalline hafnia", "design": {"dopant": "Li", "codopant": null, "share": 50, "cations": 4}, "added_cations_1e14_per_cm2": {"Li": 3.63}, "method": "Learned potentials made this structure. NEP89 quenched the two films, and PET-MAD relaxed them, and then, with every mass set to 25 u, melted the middle of the stack at 5000 K, held it at 3200 K for 4.5 ps, cooled it to 1400 K in 9 ps and then to 100 K, and relaxed it. r²SCAN at 500 eV (PAW, Γ point, dipole correction) then relaxed it for up to 12 steps, towards 0.12 eV/Å. Atoms tagged 0 stayed where the potentials put them, and those tagged 2 moved as one body. The undoped stacks' and crystalline oxides' values were calculated beforehand in the DFT code, with the same PAW files. A threshold shift is the vacuum step of a blank, which is the same stack with a layer of HfO₂, less this stack's. The blank's layer has as many cations as this one. What HSE06 adds to the blank is taken from a blank with eight. No cell was tested for whether bonds still join the silica to the hafnia.", "check_against_measurements": "At this dose the method failed its check. With La, Al and Y, mean shifts from the blank were 0.165 V off, where predicting no shift gives 0.166, though the three came out in the measured order. From the stack with no layer, which wasn't the check's zero, they were 0.05 V off. The measured values were interpolated or scaled from other doses, and the other elements and quantities are unchecked at this one. No measured shift was compared for Li.", "limits": "There is no silicon channel, gate metal or fixed charge, and the layer was put at the interface by hand. The potentials have no explicit long-range electrostatics. PET-MAD's energies favour large dipoles more than r²SCAN's do, so it probably exaggerates differences between layers. The slab's free faces can set its gap. The melt's height is fixed by an assumed volume for each oxide, which the added thickness mostly repeats.", "note": "This is one small glass. Its step scatters from glass to glass by 0.6 to 1.2 V, depending on the layer, so only the mean of many is a prediction. A state's shares are as the DFT code divides it among the atoms, and another division would give other shares.", "zero_of_the_shifts": "The blank only adds HfO₂ to HfO₂, which should shift nothing, yet its vacuum step lies 0.21 ± 0.05 V from that of the stack with no layer, for an unknown cause. So the zero of these shifts is unsure by about that much, and those from the blank were mostly more negative than the measured ones.", "threshold_shift_of_all_cells_V": {"mean": -0.721, "standard_error": 0.085, "cells": 127, "mean_from_the_stack_with_no_layer": -0.509}, "r2SCAN": {"vacuum_step_hafnia_less_silica_eV": -1.284, "slab_gap_eV": 4.459, "highest_filled_state_shares": {"Si": 0.0, "O": 0.95, "Hf": 0.05, "Li": 0.0}, "lowest_empty_state_shares": {"Si": 0.0, "O": 0.38, "Hf": 0.61, "Li": 0.0}, "threshold_shift_V": -0.46, "largest_force_left_eV_per_angstrom": 0.11, "dopants": {"Li": {"effective_coordination_number": 3.42, "oxygen_bond_angstrom": 1.997, "share_of_its_oxygens_on_Si": 0.36, "share_of_its_oxygens_on_Hf": 1.0}}, "Si_O_Si_bridges": 42, "oxygens_on_one_Si": 12, "O_O_bonds": 0}, "structure_from_the_learned_potentials": {"cell_angstrom": [10.5, 10.5, 27.0], "elements": "Si O O O O O O Si O Si O O Si O Si Si O O O O O O O Si O Si Si Si O Si O O Si O Si O O O Si Si O O O O O O Si Si O O O O O O Si Si O O O O O Si Si O O O O Si O Si O Si O Hf Hf O Hf Hf Hf O O Hf Hf O O Hf Hf O Hf O O O O O O O Hf O Hf Hf O O O Hf O O O O O O Hf O O Hf O O O Hf O O O Hf O O O Hf O Hf O O O O O O O Hf Hf O Hf Hf O O O O O O Li Li Li Li", "tags": "000101010101000101100110101010011100000101101001111000110010110010111110122221212221221211212122211112212211221111111222222112211121212112212111111111", "positions_angstrom": [[4.192, 7.309, 6.374], [10.113, 2.678, 7.05], [5.676, 0.878, 5.252], [4.849, 5.831, 9.774], [7.445, 2.252, 6.758], [2.346, 9.628, 10.996], [2.158, 2.069, 6.529], [3.474, 8.461, 11.107], [2.629, 6.923, 6.147], [1.935, 2.184, 12.816], [1.363, 6.406, 8.475], [3.943, 3.234, 9.904], [7.486, 5.762, 8.709], [6.693, 7.176, 8.596], [5.198, 10.013, 6.071], [8.793, 0.251, 9.844], [8.448, 8.192, 6.508], [7.643, 5.458, 10.335], [0.552, 5.977, 15.935], [10.499, 6.681, 6.107], [5.989, 3.708, 5.384], [2.704, 7.166, 10.542], [0.835, 5.476, 10.964], [3.377, 1.341, 7.324], [0.202, 9.39, 12.455], [1.363, 6.176, 6.847], [0.688, 9.458, 10.94], [5.959, 2.256, 6.135], [5.886, 0.187, 12.893], [1.162, 3.162, 7.21], [6.44, 9.789, 7.093], [7.752, 4.94, 13.11], [1.235, 6.741, 10.015], [10.398, 0.1, 10.122], [8.837, 1.728, 7.355], [5.156, 6.067, 6.015], [8.263, 9.516, 8.911], [6.666, 4.734, 7.755], [5.213, 7.354, 9.212], [7.847, 5.268, 14.722], [4.788, 8.552, 5.468], [8.892, 4.156, 15.406], [5.771, 4.152, 11.554], [4.737, 2.256, 7.235], [7.991, 0.253, 11.248], [1.644, 3.34, 8.766], [6.424, 5.077, 6.161], [7.485, 0.211, 12.799], [8.18, 9.507, 13.695], [1.411, 3.74, 13.048], [0.852, 1.314, 13.647], [8.926, 6.031, 8.025], [8.643, 1.626, 8.963], [3.774, 10.405, 6.741], [5.007, 7.236, 13.391], [6.868, 5.329, 11.787], [4.245, 7.67, 7.972], [7.83, 5.786, 5.66], [4.881, 8.529, 10.29], [1.404, 4.589, 6.524], [3.298, 4.905, 11.77], [1.767, 5.119, 12.259], [8.938, 6.659, 6.515], [8.978, 0.225, 6.743], [0.305, 8.038, 10.228], [2.813, 1.052, 8.822], [9.654, 1.286, 15.767], [2.555, 2.392, 9.737], [1.941, 2.023, 11.181], [4.439, 4.546, 10.695], [3.841, 8.198, 12.675], [8.029, 9.513, 7.3], [6.236, 10.271, 15.881], [9.64, 1.616, 21.321], [4.392, 9.449, 20.22], [0.893, 8.01, 21.744], [6.141, 1.614, 21.322], [9.331, 0.26, 17.539], [9.64, 6.865, 21.32], [4.464, 9.635, 18.096], [2.642, 8.332, 19.928], [7.89, 9.452, 20.223], [2.641, 6.862, 21.317], [5.776, 8.17, 14.422], [0.888, 5.569, 21.687], [0.891, 4.198, 20.218], [0.575, 8.012, 16.558], [7.886, 5.572, 21.693], [2.759, 0.159, 17.431], [0.847, 9.664, 17.9], [7.892, 2.764, 21.747], [7.721, 1.707, 17.344], [6.141, 3.084, 19.932], [4.192, 1.721, 17.669], [7.892, 8.013, 21.748], [4.39, 8.01, 21.746], [7.889, 4.202, 20.221], [3.443, 10.335, 15.625], [7.865, 2.361, 15.393], [5.956, 0.602, 17.675], [6.488, 4.831, 15.565], [2.641, 3.082, 19.926], [4.389, 2.761, 21.746], [4.754, 0.763, 14.417], [7.886, 0.322, 21.696], [9.629, 0.362, 19.736], [6.195, 7.343, 16.999], [2.935, 4.11, 15.769], [0.893, 2.76, 21.745], [2.636, 0.358, 19.735], [2.458, 5.948, 15.195], [0.911, 8.968, 14.859], [5.842, 2.268, 15.121], [2.761, 3.349, 17.561], [3.409, 1.902, 13.437], [1.659, 6.309, 13.35], [0.93, 4.24, 18.084], [0.891, 9.448, 20.219], [9.64, 8.336, 19.932], [6.136, 0.361, 19.736], [0.888, 0.319, 21.688], [4.391, 4.199, 20.219], [2.637, 5.608, 19.734], [4.487, 4.437, 18.056], [8.26, 6.764, 15.058], [6.141, 6.862, 21.32], [6.135, 5.611, 19.734], [7.304, 8.466, 15.673], [2.612, 7.487, 16.447], [9.271, 9.31, 16.079], [4.391, 0.319, 21.691], [4.28, 6.056, 14.231], [6.142, 8.335, 19.932], [1.638, 1.774, 17.047], [9.628, 5.612, 19.735], [6.151, 5.469, 17.544], [9.784, 5.275, 17.441], [9.64, 3.086, 19.932], [2.641, 1.612, 21.319], [10.081, 10.265, 14.198], [4.39, 5.568, 21.69], [9.63, 7.159, 17.632], [7.896, 4.618, 18.027], [7.726, 9.73, 18.097], [6.036, 6.67, 12.235], [8.163, 1.493, 13.596], [0.775, 2.219, 15.386], [1.571, 8.247, 13.304], [4.85, 4.036, 14.73], [4.42, 8.295, 16.614]]}, "structure_after_r2SCAN": {"cell_angstrom": [10.5, 10.5, 27.0], "elements": "Si O O O O O O Si O Si O O Si O Si Si O O O O O O O Si O Si Si Si O Si O O Si O Si O O O Si Si O O O O O O Si Si O O O O O O Si Si O O O O O Si Si O O O O Si O Si O Si O Hf Hf O Hf Hf Hf O O Hf Hf O O Hf Hf O Hf O O O O O O O Hf O Hf Hf O O O Hf O O O O O O Hf O O Hf O O O Hf O O O Hf O O O Hf O Hf O O O O O O O Hf Hf O Hf Hf O O O O O O Li Li Li Li", "tags": "000101010101000101100110101010011100000101101001111000110010110010111110122221212221221211212122211112212211221111111222222112211121212112212111111111", "positions_angstrom": [[4.192, 7.309, 6.374], [10.113, 2.678, 7.05], [5.676, 0.878, 5.252], [4.87, 5.838, 9.777], [7.445, 2.252, 6.758], [2.394, 9.687, 10.951], [2.158, 2.069, 6.529], [3.524, 8.525, 11.059], [2.629, 6.923, 6.147], [2.026, 2.319, 12.776], [1.363, 6.406, 8.475], [3.983, 3.252, 9.901], [7.486, 5.762, 8.709], [6.693, 7.176, 8.596], [5.198, 10.013, 6.071], [8.848, 0.255, 9.805], [8.448, 8.192, 6.508], [7.68, 5.44, 10.304], [0.714, 6.189, 15.814], [10.499, 6.681, 6.107], [5.989, 3.708, 5.384], [2.745, 7.225, 10.512], [0.857, 5.548, 10.963], [3.377, 1.341, 7.324], [0.233, 9.52, 12.369], [1.363, 6.176, 6.847], [0.741, 9.528, 10.864], [5.959, 2.256, 6.135], [5.969, 0.349, 12.789], [1.162, 3.162, 7.21], [6.44, 9.789, 7.093], [7.897, 5.045, 13.021], [1.268, 6.793, 10.002], [10.468, 0.133, 9.986], [8.837, 1.728, 7.355], [5.156, 6.067, 6.015], [8.263, 9.516, 8.911], [6.666, 4.734, 7.755], [5.213, 7.354, 9.212], [8.047, 5.458, 14.603], [4.788, 8.552, 5.468], [9.119, 4.382, 15.301], [5.8, 4.223, 11.606], [4.737, 2.256, 7.235], [8.116, 0.31, 11.228], [1.644, 3.34, 8.766], [6.424, 5.077, 6.161], [7.57, 0.395, 12.75], [8.269, 9.723, 13.673], [1.432, 3.843, 13.035], [0.992, 1.419, 13.614], [8.926, 6.031, 8.025], [8.643, 1.626, 8.963], [3.774, 10.405, 6.741], [5.151, 7.388, 13.316], [6.927, 5.391, 11.756], [4.245, 7.67, 7.972], [7.83, 5.786, 5.66], [4.922, 8.579, 10.237], [1.404, 4.589, 6.524], [3.322, 4.941, 11.749], [1.807, 5.212, 12.244], [8.938, 6.659, 6.515], [8.978, 0.225, 6.743], [0.347, 8.093, 10.197], [2.813, 1.052, 8.822], [9.744, 1.504, 15.619], [2.59, 2.416, 9.72], [1.96, 2.085, 11.16], [4.477, 4.559, 10.709], [3.934, 8.296, 12.616], [8.029, 9.513, 7.3], [6.376, 10.457, 15.744], [9.809, 1.852, 21.146], [4.561, 9.686, 20.045], [1.062, 8.247, 21.569], [6.31, 1.851, 21.146], [9.476, 0.487, 17.388], [9.809, 7.102, 21.145], [4.631, 9.859, 17.934], [2.811, 8.569, 19.752], [8.059, 9.689, 20.048], [2.81, 7.098, 21.142], [5.924, 8.352, 14.311], [1.057, 5.806, 21.512], [1.06, 4.435, 20.043], [0.73, 8.201, 16.446], [8.055, 5.808, 21.518], [2.9, 0.345, 17.284], [1.01, 9.866, 17.766], [8.061, 3.001, 21.572], [7.859, 1.934, 17.214], [6.31, 3.321, 19.757], [4.315, 1.924, 17.522], [8.061, 8.25, 21.573], [4.559, 8.247, 21.571], [8.058, 4.438, 20.046], [3.594, 10.492, 15.49], [7.971, 2.618, 15.283], [6.093, 0.844, 17.507], [6.709, 4.953, 15.442], [2.81, 3.319, 19.751], [4.558, 2.998, 21.571], [4.875, 0.958, 14.31], [8.055, 0.559, 21.521], [9.798, 0.599, 19.561], [6.341, 7.522, 16.852], [3.081, 4.294, 15.635], [1.062, 2.997, 21.57], [2.806, 0.594, 19.56], [2.62, 6.14, 15.114], [1.082, 9.142, 14.746], [5.928, 2.438, 15.113], [2.911, 3.52, 17.413], [3.523, 2.098, 13.345], [1.774, 6.442, 13.285], [1.085, 4.437, 17.92], [1.06, 9.685, 20.044], [9.809, 8.573, 19.757], [6.305, 0.598, 19.561], [1.057, 0.556, 21.514], [4.56, 4.436, 20.044], [2.807, 5.844, 19.559], [4.643, 4.643, 17.886], [8.406, 6.973, 14.889], [6.31, 7.099, 21.145], [6.304, 5.848, 19.559], [7.462, 8.672, 15.573], [2.775, 7.685, 16.355], [9.451, 9.508, 15.962], [4.56, 0.556, 21.516], [4.451, 6.205, 14.17], [6.311, 8.572, 19.757], [1.771, 1.955, 16.877], [9.798, 5.848, 19.56], [6.306, 5.663, 17.404], [9.936, 5.477, 17.284], [9.81, 3.323, 19.757], [2.81, 1.849, 21.144], [10.215, 10.41, 14.116], [4.56, 5.805, 21.515], [9.724, 7.362, 17.456], [8.055, 4.815, 17.876], [7.877, 9.946, 17.92], [6.147, 6.775, 12.157], [8.184, 1.731, 13.487], [0.847, 2.466, 15.271], [1.632, 8.368, 13.2], [4.989, 4.219, 14.646], [4.567, 8.534, 16.416]]}, "run_times": ["melt and quench of 2 cells with the learned potential PET-MAD, 64 runs (150 atoms): 2,123 to 4,184 s each on 4 vCPUs (AMD EPYC, Intel Xeon).", "r²SCAN relaxation, 127 runs (150 atoms): 63 to 584 s each on 16 vCPUs (AMD EPYC, Intel Xeon).", "HSE06 single point, 4 runs (150 atoms): 293 to 664 s each on 16 vCPUs (AMD EPYC)."]}